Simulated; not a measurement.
{"property": "formation energy and charge levels of a defect in a 2D semiconductor or insulator", "host": "monolayer GaSe (GaSe type)", "formula": "GaSe", "defect": "a vacancy on a site of Se beside a vacancy on a site of Se in the same plane of atoms", "symbol": "v_Se–v_Se", "series": ["Atoms on a site of Se, beside a vacancy on a site of Se in the same plane of atoms, in monolayer GaSe, with what is put in changing", "Monolayers with a vacancy on the site of an anion beside a vacancy on the site of an anion in the same plane of atoms, with the host changing"], "method": "Plane-wave PAW DFT in our DFT code, on a free-standing monolayer that repeats only in its plane, with no symmetry and no vibrations. r²SCAN+rVV10 made 84 rough relaxations in a cell of 48 sites at one k-point, from different sites, remade bonds, random moves and net spins, and from the lowest neutral shapes among 120 relaxations in the learned potential PET-MAD and in another. r²SCAN+rVV10 relaxed the lowest few at each charge in the main cell of 144 sites at Γ, and HSE06, which has no dispersion here, relaxed the lowest few of those, and each charge's shape at the next. r²SCAN+rVV10 also tried HSE06's lowest. rev-vdW-DF2 relaxed only r²SCAN+rVV10's lowest, or failing that HSE06's. Each of these three functionals has its own lattice, which is held. Forces were brought under 0.025 eV/Å. The charges from −2 to +2 were tried. The screened hybrid is a single point on HSE06's structure. It is r²SCAN with a share of exact exchange that follows the sheet's calculated screening, from 13% at short range to 100% at long range. Spin–orbit coupling is only in the values that name it, which are single points with any moment along the normal. Each listed charge's lowest state in the main cell was tested by our DFT code's search for lower electronic states. A charged cell is corrected to a lone defect by our own form of the dielectric-slab correction (after Komsa and others, Phys. Rev. X 4, 031044), with r²SCAN+rVV10's static polarisabilities and the far atoms' potentials.", "lab_check_and_known_error": "This kind missed its lab check for levels, sites and ionisation energies, and passed it for the type of doping. The levels were measured by tunnelling in Mo and W dichalcogenides on substrates, while these sheets are free, and are themselves uncertain by 0.1 to 0.35 eV. With spin–orbit shifts added, HSE06's one-electron levels missed 21 measured depths by 0.30 eV on average (14% of the gap, against a mark of 10%), mostly by being shallower, and ordered 87% of clearly different pairs rightly. Its charge transition levels missed 12 by 0.29 eV (15%), the screened hybrid's by 0.27 (14%), and both ordered only 55% rightly. HSE06 had the measured type of doping in 24 of 26 cases, and the site, shape or spin in 10 of 14, some of them measured on thicker crystals, and two hosts' ionisation energies missed by 3% on average. Before doubtful measurements were set aside those were 25 of 29, 10 of 15 and, for three hosts, 6%. No formation energy was checked against a measurement. In r²SCAN+rVV10, and mostly in Mo and W dichalcogenides, a cell about twice as large moved formation energies and levels by 0.02 eV on average (under 1% of the mean energy or gap), though a shallow carrier's can move by 0.2. In that functional VASP repeated 49 formation energies to 0.02 eV on average (0.7% of their mean size), and 99 levels to under 0.01 eV (0.3% of the gap). In 59 cases from across this kind, a search with three times the starts found an HSE06 state that was over 0.1 eV lower (4% of a typical gap) at 10 of 195 charges, by up to 0.85 eV, though at none in a Mo or W dichalcogenide.", "definitions": "A defect counts as named while its guests stay near their sites and no other atom leaves its own by most of a bond. Other defects of the same atoms, such as swaps, weren't searched in full. Charge transition levels are thermodynamic, between the lowest shapes and spins found at each charge, and include the weakly screened energy of charging a sheet in vacuum. Of the band gaps, only the screened hybrid's and G₀W₀'s have that energy too, so a level just beyond another method's edge (a negative depth) can be inside a free sheet's gap. The screened hybrid's depths can be a few tenths of an eV too large, as its gap is mostly wider than G₀W₀'s and lacks spin–orbit coupling. A substrate or a dielectric would narrow the gap, and make donors and acceptors shallower. A carrier spreads over the cell if its mean weight on the outer half of the atoms is over 60% of that on all. A charge that is only such a carrier isn't counted, and a method that doesn't hold a charge has no value for its levels. A defect that is positive at mid-gap acts as a donor, and one that is negative as an acceptor, while a neutral one may still be a deep trap. There two charges are given where a level lies within 0.1 eV, and a neutral defect's spread carrier counts as given up. The screening length is 2π times the in-plane polarisability. One-electron levels are Kohn–Sham eigenvalues above that method's valence band, aligned by the far atoms with no charge correction. They're among the ten bands on either side of the last filled one, less those that spread over the cell. Without spin or spin–orbit coupling each holds two electrons. HSE06's solid reservoirs have r²SCAN+rVV10's cells, which are scaled to its own minimum unless they hold layers, chains or molecules. In a limit that is rich in one of the host's elements, the monolayer sets the other's, and no further compound is considered. A method in which the monolayer is unstable against its elements has no such limits. Heights count from the bent sheet, and nearest atoms are in Å from the defect's middle, with z along the normal. Moments are Hirshfeld's. A small v is a vacancy.", "notes": [], "host_values": {"lattice_constants_Å": {"HSE06": [3.776], "r²SCAN+rVV10": [3.751], "rev-vdW-DF2": [3.793]}, "bonds_in_HSE06_Å": {"Ga–Ga": [2.46], "Ga–Se": [2.47]}, "band_gap_eV": {"HSE06": 2.85, "screened hybrid": 3.74, "r²SCAN+rVV10": 2.59, "rev-vdW-DF2": 1.86, "r²SCAN+rVV10 with spin–orbit coupling": 2.57, "G₀W₀ from r²SCAN, on HSE06's structure": 3.68}, "valence_band_from_the_vacuum_eV": {"HSE06": -6.31, "screened hybrid": -6.79, "r²SCAN+rVV10": -6.08, "rev-vdW-DF2": -6.02, "r²SCAN+rVV10 with spin–orbit coupling": -6.06}, "static_screening_length_in_r²SCAN+rVV10_Å": 37.5, "carriers_trapped_by_the_perfect_sheet": {"about": "In the same cells and methods, the sheet with no defect was searched for a pair of holes or of electrons that traps itself, from joined atoms and broken bonds, and in HSE06 for a single carrier, from a few distortions. A positive depth means that they are lower trapped than in the band, and a negative one that the state is metastable. No barrier to trapping was calculated, and none of this was checked against a measurement.", "states": [{"carriers": "two electrons", "structure_in_HSE06": "One Ga lies 0.44 Å inwards and 0.91 Å sideways from a site of Ga, with 2 Ga at 2.42 and 2.65 Å and 2 Se at 2.49 Å. From it, that site's other neighbours are 1 Se at 3.48 Å. One Ga lies 0.45 Å inwards and 0.92 Å sideways from a site of Ga, with 2 Ga at 2.42 and 2.65 Å and 2 Se at 2.48 and 2.50 Å. From it, that site's other neighbours are 1 Se at 3.50 Å. Those two sites are 4.51 Å apart.", "transition": "(0/-2)", "below_the_conduction_band_eV": {"HSE06": -0.55, "screened hybrid": -0.11, "r²SCAN+rVV10": -0.57}}, {"carriers": "a hole", "structure_in_HSE06": "No bond is made or broken. The largest moment is 0.08 μB, on Se.", "transition": "(+1/0)", "above_the_valence_band_eV": {"HSE06": -0.27, "screened hybrid": 0.17}}, {"carriers": "two holes", "structure_in_HSE06": "Of the host's atoms, these have drawn apart: Ga–Ga from 2.46 to 4.26 Å.", "transition": "(+2/0)", "above_the_valence_band_eV": {"HSE06": -0.57, "screened hybrid": -0.21, "r²SCAN+rVV10": -0.91}}]}, "formation_energy_eV_per_formula_unit": {"HSE06": -1.42, "r²SCAN+rVV10": -1.26, "rev-vdW-DF2": -1.06}}, "formation_energy_when_neutral_eV": {"from solid Se (P3_121)": {"HSE06": 5.74, "r²SCAN+rVV10": 5.66, "rev-vdW-DF2": 4.78}, "Ga-rich": {"HSE06": 2.9, "r²SCAN+rVV10": 3.14, "rev-vdW-DF2": 2.66}, "Se-rich": {"HSE06": 5.74, "r²SCAN+rVV10": 5.66, "rev-vdW-DF2": 4.78}}, "energy_to_part_it_into_its_two_neutral_defects_eV": {"HSE06": 0.27, "r²SCAN+rVV10": 0.2, "rev-vdW-DF2": 0.18}, "charge_with_the_Fermi_level_at_mid_gap": {"HSE06": "0", "screened hybrid": "0", "r²SCAN+rVV10": "0", "rev-vdW-DF2": "0"}, "charges_stable_within_the_gap": {"HSE06": [2, 1, 0, -1, -2], "screened hybrid": [2, 1, 0, -1, -2]}, "charge_transition_levels": [{"transition": "(+2/+1)", "from_the_vacuum_eV": {"HSE06": -6.14, "screened hybrid": -6.26, "r²SCAN+rVV10": -6.28, "rev-vdW-DF2": -6.3, "r²SCAN+rVV10 with spin–orbit coupling": -6.28}, "above_the_valence_band_eV": {"HSE06": 0.17, "screened hybrid": 0.53, "r²SCAN+rVV10": -0.2, "rev-vdW-DF2": -0.28, "r²SCAN+rVV10 with spin–orbit coupling": -0.22}, "below_the_conduction_band_eV": {"HSE06": 2.68, "screened hybrid": 3.2, "r²SCAN+rVV10": 2.79, "rev-vdW-DF2": 2.14, "r²SCAN+rVV10 with spin–orbit coupling": 2.79}}, {"transition": "(+1/0)", "from_the_vacuum_eV": {"HSE06": -5.79, "screened hybrid": -5.82, "r²SCAN+rVV10": -5.88, "rev-vdW-DF2": -5.93, "r²SCAN+rVV10 with spin–orbit coupling": -5.88}, "above_the_valence_band_eV": {"HSE06": 0.53, "screened hybrid": 0.98, "r²SCAN+rVV10": 0.2, "rev-vdW-DF2": 0.09, "r²SCAN+rVV10 with spin–orbit coupling": 0.18}, "below_the_conduction_band_eV": {"HSE06": 2.32, "screened hybrid": 2.76, "r²SCAN+rVV10": 2.39, "rev-vdW-DF2": 1.78, "r²SCAN+rVV10 with spin–orbit coupling": 2.39}}, {"transition": "(0/-1)", "from_the_vacuum_eV": {"HSE06": -4.61, "screened hybrid": -4.72, "r²SCAN+rVV10": -4.67, "rev-vdW-DF2": -4.68, "r²SCAN+rVV10 with spin–orbit coupling": -4.67}, "above_the_valence_band_eV": {"HSE06": 1.7, "screened hybrid": 2.07, "r²SCAN+rVV10": 1.41, "rev-vdW-DF2": 1.34, "r²SCAN+rVV10 with spin–orbit coupling": 1.39}, "below_the_conduction_band_eV": {"HSE06": 1.15, "screened hybrid": 1.67, "r²SCAN+rVV10": 1.18, "rev-vdW-DF2": 0.52, "r²SCAN+rVV10 with spin–orbit coupling": 1.18}}, {"transition": "(-1/-2)", "from_the_vacuum_eV": {"HSE06": -3.75, "screened hybrid": -3.79, "r²SCAN+rVV10": -3.73, "rev-vdW-DF2": -3.89, "r²SCAN+rVV10 with spin–orbit coupling": -3.73}, "above_the_valence_band_eV": {"HSE06": 2.56, "screened hybrid": 3.0, "r²SCAN+rVV10": 2.35, "rev-vdW-DF2": 2.13, "r²SCAN+rVV10 with spin–orbit coupling": 2.33}, "below_the_conduction_band_eV": {"HSE06": 0.29, "screened hybrid": 0.74, "r²SCAN+rVV10": 0.24, "rev-vdW-DF2": -0.26, "r²SCAN+rVV10 with spin–orbit coupling": 0.24}}], "agreement_of_the_methods": "HSE06, r²SCAN+rVV10 and rev-vdW-DF2 agree on the sign of the formation energy from the elements, and span 0.96 eV, or 17% of the largest. HSE06, screened hybrid, r²SCAN+rVV10 and rev-vdW-DF2 agree on its charge at mid-gap. From the vacuum, the 4 functionals' (+2/+1) levels span 0.16 eV, or 6% of HSE06's gap. From the vacuum, the 4 functionals' (+1/0) levels span 0.14 eV, or 5% of HSE06's gap. From the vacuum, the 4 functionals' (0/-1) levels span 0.11 eV, or 4% of HSE06's gap. From the vacuum, the 4 functionals' (-1/-2) levels span 0.16 eV, or 6% of HSE06's gap.", "states": [{"charge": 2, "method": "HSE06", "net_spin_μB": 0, "structure": "One Ga lies 0.08 Å inwards and 1.06 Å sideways from a site of Ga, with 1 Se at 2.50 Å and 2 Ga at 2.50 and 2.61 Å. A site of Se is empty, and around it Ga–Ga is 3.95 Å, against 3.78 Å in the perfect sheet. A site of Se is empty, and around it Ga–Ga is 4.56 Å, against 3.78 Å in the perfect sheet.", "Bader_charges_e": ["Ga +0.33"], "one_electron_levels_in_the_gap_eV": {"HSE06": ["0.15: filled, 54% on Ga, 46% on Se", "1.69: empty, 73% on Ga, 27% on Se", "1.83: empty, 74% on Ga, 26% on Se", "2.35: empty, 72% on Ga, 28% on Se", "2.61: empty, 67% on Ga, 33% on Se"], "r²SCAN+rVV10 with spin–orbit coupling": ["0.02 (×2): filled", "1.04 (×2): empty", "1.30 (×2): empty", "1.87 (×2): empty", "2.18 (×2): empty", "2.50 (×2): empty"]}, "charge_correction_eV": 2.85, "nearest_atoms": ["Ga -0.31 -0.99 1.06", "Se -2.48 -1.15 2.30", "Ga 0.99 -3.25 1.11", "Ga -0.73 -0.14 -1.25", "Ga 3.18 0.03 0.96", "Ga -3.08 3.46 1.05", "Ga 1.49 3.46 0.98", "Ga -2.68 -3.39 1.20", "Se 2.89 -4.28 2.29", "Ga -4.44 -0.08 1.19", "Se 2.91 2.05 2.32", "Ga 1.07 -3.38 -1.37", "Se 4.80 -1.12 2.31", "Se -0.78 -4.44 2.34", "Se -4.51 2.11 2.39", "Se 1.08 5.37 2.37", "Se -2.67 5.41 2.38"]}, {"charge": 1, "method": "HSE06", "net_spin_μB": 1, "structure": "One Ga lies 0.06 Å inwards and 1.16 Å sideways from a site of Ga, with 3 Ga at 2.49, 2.62 and 2.70 Å and 1 Se at 2.65 Å. A site of Se is empty, and around it Ga–Ga is 3.63 Å, against 3.78 Å in the perfect sheet. A site of Se is empty, and around it Ga–Ga is 4.51 Å, against 3.78 Å in the perfect sheet.", "largest_moments_μB": ["Ga 0.25", "Ga 0.16", "Ga 0.13", "Ga 0.08", "Se 0.05"], "Bader_charges_e": ["Ga +0.22"], "one_electron_levels_in_the_gap_eV": {"HSE06": ["0.11: up, filled, 52% on Se, 48% on Ga", "0.82: up, filled, 70% on Ga, 30% on Se", "1.87: up, empty, 74% on Ga, 26% on Se", "2.45: up, empty, 70% on Ga, 30% on Se", "2.75: up, empty, 59% on Ga, 41% on Se", "0.23: down, filled, 54% on Ga, 46% on Se", "1.66: down, empty, 72% on Ga, 28% on Se", "1.91: down, empty, 74% on Ga, 26% on Se", "2.49: down, empty, 71% on Ga, 29% on Se"], "r²SCAN+rVV10 with spin–orbit coupling": ["0.05: filled", "0.28: filled", "0.82: empty", "1.18 (×2): empty", "1.98: empty", "2.02: empty", "2.34: empty", "2.49 (×3): empty"]}, "charge_correction_eV": 0.71, "nearest_atoms": ["Ga 0.15 -0.88 1.06", "Se -2.19 -1.12 2.27", "Ga 2.74 -0.10 1.10", "Ga -0.52 -0.26 -1.26", "Ga 1.08 -3.33 1.00", "Ga -2.93 3.43 1.05", "Ga 1.58 3.45 1.00", "Se 4.74 -1.13 2.25", "Ga -4.22 -0.11 1.22", "Ga -2.51 -3.33 1.21", "Se 2.97 -4.34 2.24", "Se 3.01 2.08 2.33", "Se -4.38 2.10 2.40", "Ga 1.22 -3.40 -1.48", "Se 1.19 5.39 2.36", "Se -2.55 5.40 2.38", "Se -0.65 -4.49 2.31"], "next_states_found": [{"higher_by_eV": {"HSE06": 0.07}, "net_spin_μB": 1, "structure": "One Ga lies 0.15 Å inwards and 1.00 Å sideways from a site of Ga, with 1 Se at 2.51 Å and 2 Ga at 2.51 and 2.65 Å. A site of Se is empty, and around it Ga–Ga is 3.77 Å, against 3.78 Å in the perfect sheet. A site of Se is empty, and around it Ga–Ga is 3.31 Å, against 3.78 Å in the perfect sheet. The sheet bends by 0.2 Å across the cell."}]}, {"charge": 0, "method": "HSE06", "net_spin_μB": 0, "structure": "One Ga lies 0.19 Å inwards and 0.97 Å sideways from a site of Ga, with 1 Se at 2.51 Å and 2 Ga at 2.51 and 2.66 Å. A site of Se is empty, and around it Ga–Ga is 3.73 Å, against 3.78 Å in the perfect sheet. A site of Se is empty, and around it Ga–Ga is 2.67 Å, against 3.78 Å in the perfect sheet. Of the host's atoms, these have drawn together: Ga–Ga from 3.78 to 2.67 Å. The sheet bends by 0.2 Å across the cell.", "Bader_charges_e": ["Ga +0.31"], "one_electron_levels_in_the_gap_eV": {"HSE06": ["0.19: filled, 55% on Ga, 45% on Se", "0.49: filled, 59% on Ga, 41% on Se", "1.81: empty, 73% on Ga, 27% on Se", "2.52: empty, 67% on Ga, 33% on Se"], "r²SCAN+rVV10 with spin–orbit coupling": ["0.06 (×2): filled", "0.09 (×2): filled", "0.43 (×2): filled", "1.27 (×2): empty", "2.08 (×2): empty", "2.48 (×2): empty"]}, "nearest_atoms": ["Ga -0.27 -0.90 0.90", "Ga 0.48 3.15 1.16", "Ga -2.20 3.17 1.18", "Se -2.40 -1.19 2.20", "Ga 0.99 -3.23 1.04", "Ga -0.73 -0.09 -1.43", "Ga 2.94 -0.04 0.97", "Se 2.57 1.98 2.23", "Se -4.25 2.10 2.29", "Ga -2.67 -3.41 1.15", "Ga -4.38 -0.07 1.16", "Se 2.86 -4.32 2.23", "Se 4.70 -1.15 2.27", "Ga 1.05 -3.38 -1.44", "Se 1.00 5.32 2.32", "Se -2.64 5.36 2.33", "Se -0.76 -4.46 2.28"], "next_states_found": [{"higher_by_eV": {"HSE06": 0.47}, "net_spin_μB": 2, "structure": "One Ga lies 0.11 Å inwards and 1.13 Å sideways from a site of Ga, with 3 Ga at 2.50, 2.62 and 2.69 Å and 1 Se at 2.62 Å. A site of Se is empty, and around it Ga–Ga is 3.63 Å, against 3.78 Å in the perfect sheet. A site of Se is empty, and around it Ga–Ga is 3.23 Å, against 3.78 Å in the perfect sheet. The sheet bends by 0.2 Å across the cell."}, {"higher_by_eV": {"HSE06": 0.49}, "net_spin_μB": 0, "structure": "One Ga lies 1.26 Å sideways from a site of Ga, with 3 Ga at 2.50 (×2) and 2.55 Å and 1 Se at 2.72 Å. A site of Se is empty, and around it Ga–Ga is 3.70 Å, against 3.78 Å in the perfect sheet. A site of Se is empty, and around it Ga–Ga is 4.55 Å, against 3.78 Å in the perfect sheet."}]}, {"charge": -1, "method": "HSE06", "net_spin_μB": 1, "structure": "One Ga lies 0.15 Å inwards and 1.10 Å sideways from a site of Ga, with 3 Ga at 2.50, 2.62 and 2.69 Å and 1 Se at 2.61 Å. A site of Se is empty, and around it Ga–Ga is 3.61 Å, against 3.78 Å in the perfect sheet. A site of Se is empty, and around it Ga–Ga is 2.66 Å, against 3.78 Å in the perfect sheet. Of the host's atoms, these have drawn together: Ga–Ga from 3.78 to 2.66 Å. The sheet bends by 0.2 Å across the cell.", "largest_moments_μB": ["Ga 0.25", "Ga 0.16", "Ga 0.14", "Ga 0.08"], "Bader_charges_e": ["Ga +0.22"], "one_electron_levels_in_the_gap_eV": {"HSE06": ["0.12: up, filled, 65% on Se, 35% on Ga", "0.19: up, filled, 51% on Ga, 48% on Se", "0.57: up, filled, 59% on Ga, 41% on Se", "1.01: up, filled, 70% on Ga, 30% on Se", "2.77: up, empty, 64% on Ga, 36% on Se", "0.14: down, filled, 65% on Se, 35% on Ga", "0.31: down, filled, 57% on Ga, 43% on Se", "0.60: down, filled, 59% on Ga, 41% on Se", "1.86: down, empty, 72% on Ga, 28% on Se"], "r²SCAN+rVV10 with spin–orbit coupling": ["0.12 (×2): filled", "0.16: filled", "0.23: filled", "0.52 (×2): filled", "0.89: filled", "1.47: empty", "2.36: empty", "2.45: empty"]}, "charge_correction_eV": 0.72, "nearest_atoms": ["Ga -0.11 -0.88 0.95", "Ga -2.22 3.16 1.21", "Ga 0.44 3.15 1.19", "Se -2.37 -1.19 2.23", "Ga 2.46 -0.09 1.07", "Ga -0.74 -0.20 -1.37", "Ga 0.85 -3.31 0.96", "Se 2.51 2.06 2.27", "Se -4.30 2.09 2.32", "Ga -4.36 -0.09 1.20", "Se 4.49 -1.15 2.23", "Ga -2.70 -3.37 1.16", "Se 2.74 -4.36 2.20", "Ga 1.01 -3.43 -1.51", "Se 0.93 5.36 2.33", "Se -2.71 5.36 2.34", "Ga 2.80 -0.15 -1.40", "Se -0.85 -4.53 2.27"]}, {"charge": -2, "method": "HSE06", "net_spin_μB": 0, "structure": "One Ga lies 0.07 Å inwards and 1.19 Å sideways from a site of Ga, with 3 Ga at 2.50 (×2) and 2.53 Å and 1 Se at 2.66 Å. A site of Se is empty, and around it Ga–Ga is 3.68 Å, against 3.78 Å in the perfect sheet. A site of Se is empty, and around it Ga–Ga is 2.66 Å, against 3.78 Å in the perfect sheet. Of the host's atoms, these have drawn together: Ga–Ga from 3.78 to 2.66 Å. The sheet bends by 0.2 Å across the cell.", "Bader_charges_e": ["Ga +0.22"], "one_electron_levels_in_the_gap_eV": {"HSE06": ["0.25: filled, 65% on Se, 35% on Ga", "0.41: filled, 58% on Ga, 42% on Se", "0.68: filled, 59% on Ga, 41% on Se", "1.23: filled, 71% on Ga, 29% on Se"], "r²SCAN+rVV10 with spin–orbit coupling": ["0.24 (×2): filled", "0.36 (×2): filled", "0.62 (×2): filled", "1.16 (×2): filled"]}, "charge_correction_eV": 2.89, "nearest_atoms": ["Ga 0.17 -0.90 1.07", "Ga -1.97 3.20 1.25", "Ga 0.69 3.21 1.23", "Ga 2.51 0.05 1.18", "Se -2.18 -1.17 2.30", "Ga -0.49 -0.24 -1.25", "Ga 0.96 -3.27 0.94", "Se -4.09 2.13 2.35", "Ga -4.13 -0.07 1.25", "Se 2.77 2.21 2.34", "Se 4.66 -1.09 2.25", "Se 2.91 -4.32 2.20", "Ga -2.48 -3.33 1.19", "Se -2.50 5.42 2.36", "Ga 3.00 -0.10 -1.28", "Se 1.14 5.44 2.35", "Ga 1.24 -3.50 -1.49"], "next_states_found": [{"higher_by_eV": {"HSE06": 0.25}, "net_spin_μB": 0, "structure": "A site of Se is empty, and around it Ga–Ga is 2.74, 2.78 and 3.52 Å, against 3.78 Å in the perfect sheet. A site of Se is empty, and around it Ga–Ga is 2.75, 2.78 and 3.50 Å, against 3.78 Å in the perfect sheet. The two sites are 3.78 Å apart, in one plane of atoms. Of the host's atoms, these have drawn together: Ga–Ga from 3.78 to 2.74 Å, Ga–Ga from 3.78 to 2.75 Å and Ga–Ga from 3.78 to 2.78 Å (×2). The sheet bends by 0.2 Å across the cell."}]}], "lowest_neutral_shapes_of_the_search": [{"method": "r²SCAN+rVV10, roughly, in the small cell", "above_the_lowest_eV": 0.0, "net_spin_μB": 0, "structure": "A site of Se is empty, and around it Ga–Ga is 2.68, 3.11 and 3.56 Å, against 3.75 Å in the perfect sheet. A site of Se is empty, and around it Ga–Ga is 2.68, 4.00 and 4.45 Å, against 3.75 Å in the perfect sheet. The two sites are 3.75 Å apart, in one plane of atoms. Of the host's atoms, these have drawn together: Ga–Ga from 3.75 to 2.68 Å (×2)."}, {"method": "r²SCAN+rVV10, roughly, in the small cell", "above_the_lowest_eV": 0.1, "net_spin_μB": 0, "structure": "A site of Se is empty, and around it Ga–Ga is 2.79, 3.58 and 3.92 Å, against 3.75 Å in the perfect sheet. A site of Se is empty, and around it Ga–Ga is 2.83, 3.33 and 3.75 Å, against 3.75 Å in the perfect sheet. The two sites are 3.75 Å apart, in one plane of atoms. Of the host's atoms, these have drawn together: Ga–Ga from 3.75 to 2.79 Å."}], "run_times": ["r²SCAN+rVV10 single point in our DFT code (48 atoms): 17 s on 4 vCPUs (AMD EPYC).", "r²SCAN+rVV10 rough relaxations of the search, up to eight in turn, in our DFT code, 19 runs (46 atoms): 46 to 1,139 s each on 4 vCPUs (AMD EPYC, Intel Xeon).", "relaxations with a learned potential, and not DFT (46 atoms): 12 s on one shared H100.", "relaxations with the learned potential PET-MAD, and not DFT (46 atoms): 136 s on 16 vCPUs (AMD EPYC).", "r²SCAN+rVV10 single point in our DFT code, 7 runs (142 to 144 atoms): 50 to 208 s each on 16 vCPUs (AMD EPYC, Intel Xeon).", "r²SCAN+rVV10 relaxation in our DFT code, 14 runs (142 atoms): 102 to 560 s each on 16 vCPUs (AMD EPYC, Intel Xeon).", "HSE06 single point in our DFT code (144 atoms): 14 s on one H200.", "HSE06 relaxation in our DFT code, 16 runs (142 atoms): 15 to 31 s each on one H200.", "HSE06 search for a lower electronic state in our DFT code, 5 runs (142 atoms): 39 to 48 s each on one H200.", "r²SCAN+rVV10 search for a lower electronic state in our DFT code, 6 runs (142 atoms): 287 to 918 s each on 16 vCPUs (AMD EPYC, Intel Xeon).", "screened hybrid single point in our DFT code (144 atoms): 48 s on one H200.", "screened hybrid single point with a search for a lower electronic state in our DFT code, 5 runs (142 atoms): 60 to 144 s each on one H200.", "rev-vdW-DF2 single point in our DFT code (144 atoms): 47 s on 16 vCPUs (AMD EPYC).", "rev-vdW-DF2 relaxation with a search for a lower electronic state in our DFT code, 5 runs (142 atoms): 85 to 330 s each on 16 vCPUs (AMD EPYC, Intel Xeon).", "r²SCAN+rVV10 spin–orbit single point in our DFT code (144 atoms): 16 s on one H200.", "r²SCAN+rVV10 spin–orbit single point with a search for a lower electronic state in our DFT code, 5 runs (142 atoms): 14 to 42 s each on one H200.", "HSE06 search for a lower electronic state in our DFT code, in which at least one calculation stopped for want of memory (142 atoms): 585 s on 16 vCPUs (AMD EPYC).", "HSE06 search for a lower electronic state in our DFT code (142 atoms): 853 s on 60 vCPUs (Intel Xeon)."]}